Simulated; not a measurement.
{"fragment": "CH3C(N)NC(CH2)CHO", "formula": "C5H6N2O", "face": "Cu(111)", "about": "Part of a network of reactions for the thermal atomic layer deposition of Cu on itself. The slab was cut from the crystal at rev-vdW-DF2's lattice (a = 3.608 Å), and is 6.2 Å thick, with its lowest 50% of atoms held. In rev-vdW-DF2's tests of this slab with Cl, CO and an adatom, a finer k-mesh than the energies' moved an energy of adsorption by up to 0.02 eV (1.4%), a wider cell (where the site was the same) by 0.03 eV (2.2%), and more held layers by 0.04 eV (3.0%), where the percentages are of those energies' mean size.", "method": "Plane-wave PAW DFT. rev-vdW-DF2 made the structures and vibrations, from starts that learned potentials proposed, and r²SCAN+rVV10, optB88-vdW and RPBE are single points on those structures. optB88-vdW is close kin to rev-vdW-DF2, so their agreement shows little, and RPBE has no dispersion, so it binds large fragments too weakly. A star marks what is adsorbed. Each fragment is alone in its cell on a clean face, where a film that grows is crowded and rough. Energies are electronic, with no zero-point energy unless they say so. The slab is Cu64, with its lowest 32 atoms held, in a cell of 0.90 nm² by 25 Å, with a dipole correction. Its k-mesh is 2×2 shifted for structures and 4×4 shifted for energies, which are extrapolated from a Gaussian smearing of 0.2 eV. Each energy had a search for lower electronic states. rev-vdW-DF2's also tested for a magnet, and the other methods have spin only where it found one. Free molecules and solids were relaxed in rev-vdW-DF2 too, in cells and meshes of their own, and each method has one cutoff for them and the slab. Atoms count as bonded within 1.22 times the sum of their covalent radii plus 0.1 Å, and hollows of different stacking aren't told apart. Wavenumbers are with the slab held still, so by the reduced mass the stretch of a bond to one of its atoms is too low, by up to about half where that atom is much the lighter.", "search": "The learned potential PET-MAD relaxed 112 starts, which were made by docking it at random sites. It then tried 96 changes to the lowest. Another learned potential relaxed 144 more starts. DFT relaxed 5 of the proposed structures.", "known_errors": ["Against 9 binding energies of H, O and small molecules on Ru, Rh and Ir, derived from measurements, the mean absolute error was 0.33 eV (29% of the mean size) in rev-vdW-DF2, 0.49 (43%) in r²SCAN+rVV10, 0.33 (29%) in optB88-vdW and 0.29 (25%) in RPBE. In rev-vdW-DF2, all of them were too strong. RPBE's error is mostly that of NH₃ and two alkanes, which it binds too weakly or not at all. In rev-vdW-DF2, 7 differences between them of over 0.2 eV (0.61 on average) were 25% off, and 100% had the right sign. So rev-vdW-DF2 missed our pass mark (0.2 eV and 25%, with differences under 50% off and 85% right in sign). Trends between faces are barely tested. No measured case had a halogen, a precursor or a large ligand, or was on Mo or a compound.", "A random 75 early fragments were searched again, about three times as hard and from another seed. In rev-vdW-DF2 that found a state over 0.1 eV lower (3% of a mean formation energy) in 6 of them, by at most 0.8 eV. The larger ones among them had had about 50 to 65 starts on PET-MAD, where later ones have 112."], "first_starts_that_became_something_else_on_PET-MAD": {"cyclo[C(CH2)CH(O)NC(CH3)N]*": 4, "cyclo[C(CH3)NC(CHO)CH2N]*": 2, "cyclo[C(CH3)N(C(CH2)(CHO))N]*": 2, "cyclo[C(CH2)(CHO)NC(CH3)N]*": 1}, "formation_energy_eV": {"reaction": "5 CH4(g) + H2O(g) + 2 NH3(g) → CH3C(N)NC(CH2)CHO* + 11 H2(g)", "rev-vdW-DF2": 7.53, "r²SCAN+rVV10": 7.96, "optB88-vdW": 7.33, "RPBE": 10.22, "range": "2.89 eV, 35% of their mean size (0.63 eV without RPBE)", "signs": "agree"}, "in_rev-vdW-DF2": {"bonded": "C to 1 Cu (×2); O to 2 Cu; N to 3 Cu", "bonds_to_the_slab_Å": {"C1–Cu(s)": [2.08], "C5–Cu(s)": [2.18], "O7–Cu(s)": [2.12, 2.15], "N14–Cu(s)": [1.93, 1.93, 1.95]}, "own_bonds_Å": {"C1–C4": 1.44, "C4–C5": 1.45, "C5–O7": 1.33, "C4–N8": 1.36, "N8–C9": 1.31, "C9–C10": 1.5, "C9–N14": 1.36}, "bader_charge_e": -1.3, "bader_charges_e": {"C1": -0.16, "C4": 0.43, "C5": 0.54, "O7": -1.08, "N8": -1.18, "C9": 1.07, "C10": 0.03, "N14": -1.16}, "work_function_eV": {"clean": 5.02, "with_it": 4.67}, "d_band_centre_of_the_bonded_atoms_when_clean_eV": -2.44, "largest_move_of_a_slab_atom_Å": 0.14, "wavenumbers_cm-1": "62 86 98 117 153 205 212 257 281 318 332 378 419 459 557 566 580 614 684 785 829 871 920 982 1011 1028 1156 1228 1255 1276 1347 1357 1409 1421 1423 1507 2945 2978 2990 2999 3053 3081", "poses_and_their_eV_above_it_on_the_structures_mesh": [["C to 1 Cu (×2); O to 2 Cu; N to 3 Cu", 0.0], ["O to 1 Cu; N to 1 Cu; N to 3 Cu", 0.06], ["C to 1 Cu (×3); O to 1 Cu; N to 1 Cu; N to 3 Cu", 0.15], ["C to 1 Cu (×2); N to 1 Cu; N to 3 Cu", 0.16]], "structure_Å": "C1 0.00 0.00 2.18; H2 -0.70 -0.70 2.65; H3 -0.24 1.05 2.37; C4 1.39 -0.34 2.36; C5 2.42 0.63 2.06; H6 3.42 0.42 2.47; O7 2.16 1.88 1.72; N8 1.76 -1.48 3.01; C9 2.14 -2.63 2.54; C10 2.55 -3.70 3.51; H11 1.87 -4.56 3.43; H12 3.56 -4.06 3.26; H13 2.54 -3.31 4.54; N14 2.15 -2.95 1.21; Cu(s) -0.38 -0.04 0.14; Cu(s) 2.25 -0.08 0.01; Cu(s) 0.90 2.23 0.05; Cu(s) 3.48 2.24 0.06; Cu(s) 2.19 -4.53 0.12; Cu(s) 0.83 -2.25 -0.02; Cu(s) 3.53 -2.21 0.04"}, "run_times": ["a search for a fragment's poses with the learned potential PET-MAD (78 atoms): 732 s on 16 vCPUs (AMD EPYC).", "relaxations with a learned potential, and not DFT (78 atoms): 36 s on one shared H100.", "rev-vdW-DF2 relaxation of a slab, 6 runs (64 to 78 atoms): 33 to 450 s each on 16 vCPUs (AMD EPYC, Intel Xeon).", "rev-vdW-DF2 single point on a slab, with a search for lower electronic states, 4 runs (64 to 78 atoms): 22 to 1,561 s each on 16 vCPUs (AMD EPYC, Intel Xeon).", "r²SCAN+rVV10 single point on a slab, with a search for lower electronic states, 2 runs (64 to 78 atoms): 195 to 210 s each on 16 vCPUs (AMD EPYC).", "optB88-vdW single point on a slab, with a search for lower electronic states, 2 runs (64 to 78 atoms): 73 to 163 s each on 16 vCPUs (Intel Xeon).", "RPBE single point on a slab, with a search for lower electronic states, 2 runs (64 to 78 atoms): 50 to 81 s each on 16 vCPUs (AMD EPYC).", "rev-vdW-DF2 force constants of an adsorbate by finite differences in the DFT code, 3 runs (78 atoms): 576 to 1,195 s each on 16 vCPUs (AMD EPYC, Intel Xeon)."]}